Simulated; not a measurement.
{"formula": "Fe2B", "space_group": "I4/mcm", "property": "relaxed structure and ground state", "method": {"name": "r²SCAN+D4", "program": "dft", "in_general": "The crystal is relaxed with density functional theory in a plane-wave PAW code, using r²SCAN+D4, with spin. That is r²SCAN, a meta-GGA functional, with the D4 correction for dispersion forces. DFT starts from a learned potential's guess (PET-MAD or PET-OMat) where that lies near the starting structure, and from the starting structure too where the guess goes far. A few collinear magnetic orders are tried wherever a moment survives, and the relaxation keeps the starting symmetry unless such an order lowers it. All this is at 0 K, for perfectly ordered crystals, without zero-point energy, spin–orbit coupling or a Hubbard U. D4 adds an attraction between pairs of atoms, whose strength goes by their elements, their numbers of neighbours and their estimated charges, and a term for triples. For many elements the pairs' strength can change abruptly with the number of neighbours, which put steps of up to 40 meV per atom in the energies of their measured crystals as we scaled the cells. Such steps turned up with Be, Na, Mg, K, Ca, Cr, Mn, Fe, Co, Ni, Rb, Sr, Tc, Ru, Pd, In, Sn, Cs, Ba, Eu, Re, Os, Tl and Pb, though seldom with some of them. Smaller ones, of up to about 7 meV per atom, also turned up with some of the other elements, most often Mo and W.", "caveats": ["In our tests, without D4, r²SCAN made most magnetic metals' net moments too large, a few by over half. A weak moment can be several times too large, and even a large one may not be real.", "r²SCAN puts the magnetic metals Cr, Fe and Co too low in energy beside many of their compounds, so one that has been made can seem unstable, most of all where that element is among its competing phases. In our tests, the formation energies of CoSb, Co₂P, Zr₂Co, HfCo₂, FeGe, FeSi and Cr₃Si lay about 0.1 to 0.2 eV per atom above measured ones, but those of Pt's alloys with Cr or Fe (CrPt₃, FePt, FePt₃ and Fe₃Pt) lay about as far below."]}, "notes": ["r²SCAN puts the magnetic metals Cr, Fe and Co too low in energy beside many of their compounds, so one that has been made can seem unstable, most of all where that element is among its competing phases. In our tests, the formation energies of CoSb, Co₂P, Zr₂Co, HfCo₂, FeGe, FeSi and Cr₃Si lay about 0.1 to 0.2 eV per atom above measured ones, but those of Pt's alloys with Cr or Fe (CrPt₃, FePt, FePt₃ and Fe₃Pt) lay about as far below.", "In our tests, without D4, r²SCAN made most magnetic metals' net moments too large, a few by over half. A weak moment can be several times too large, and even a large one may not be real.", "The dispersion term of r²SCAN+D4 can change abruptly with an atom's number of neighbours. As we scaled measured crystals' cells, this put steps of up to 39 meV per atom in the energies of some with Fe. We didn't check this crystal or its elements' references for such a step. One could make its cell and energy wrong."], "structure": {"cell": {"a": 5.074, "c": 4.223}, "sites": [["Fe", "8h", 0.1674, 0.6674, 0], ["B", "4a", 0, 0, 0.25]], "relaxed_in": "r²SCAN+D4", "starting_structure": "a measured one from the Crystallography Open Database", "before_relaxation": {"space_group": "I4/mcm", "cell": {"a": 5.109, "c": 4.249}, "sites": [["Fe", "8h", 0.1661, 0.6661, 0], ["B", "4a", 0, 0, 0.25]]}}, "values": {"volume_Å3_per_atom": 9.06, "density_g_per_cm3": 7.48, "formation_energy_eV_per_atom": -0.27, "band_gap_eV": 0.0, "magnetic_order": "ferromagnetic", "net_spin_moment_μB_per_formula_unit": 4.6, "largest_atomic_spin_moment_μB": 2.43}, "measured": ["Measured at an unlisted temperature: a = 5.109 Å and c = 4.249 Å (Anisotropy in single-crystal refractory compounds, Proceedings of an international symposium 1, 3, 1968; COD 1511153). The relaxed volume is 2.0% smaller. In the measured cell, the relaxed fractional coordinates put every atom within 0.01 Å of its measured place."], "notes_on_the_results": {"notes": ["Relaxed Fe₂B: space group I4/mcm, 6 atoms in the primitive cell, 9.06 Å³ per atom, 7.48 g/cm³", "Neighbours: Fe has 4 B at 2.16 Å and 11 Fe at 2.40 to 2.71 Å. B has 2 B at 2.11 Å and 8 Fe at 2.16 Å.", "Formation energy: −0.270 eV per atom, from ferromagnetic bcc Fe (space group Im-3m) and α-rhombohedral B (space group R-3m).", "Magnetism: ferromagnetic, with a net moment of 4.60 μB per formula unit (μ₀M = 1.973 T). The moments within atomic spheres, whose radii are about 0.4 of each atom's shortest bond and so grow with it, are Fe 2.43, B −0.17 μB.", "This is the lowest state found from ten collinear starts. On the structure relaxed from parallel spins, rougher runs with fewer k-points give the states these energies in meV per Fe, by the share of Fe–Fe pairs that are opposed: parallel, 0; 1/3 at 2.42 Å, none at 2.67 Å and half at 2.71 Å, +173; 1/3 at 2.42 Å, half at 2.67 Å and none at 2.71 Å, +185; 1/3 at 2.42 Å, half at 2.67 Å and half at 2.71 Å, +244; all at 2.42 Å, half at 2.67 Å and half at 2.71 Å, +414. With each relaxed and with the full k-points, the best other state lies 165 meV per Fe higher. The list leaves out further states, from +266 up.", "Band gap (r²SCAN+D4): none, so it is a metal. The density of states at the Fermi level, averaged over about 0.1 eV, is 0.51 per eV per atom. Its spin polarisation is 56%, in favour of the minority spin."]}, "run_times": {"this_calculation": ["r²SCAN+D4 single point, 13 runs: from 4 s (6 atoms, 9×9×9 k-mesh, light settings) to 16 s (6 atoms, 12×12×12 k-mesh, spin-polarised) on 4 vCPUs, summing to 1.9 min.", "r²SCAN+D4 single point, 2 runs (spin-polarised): 6 s (24 atoms, 192 k-points, light settings) and 8 s (12 atoms, 864 k-points) on 16 vCPUs (AMD EPYC).", "r²SCAN+D4 relaxation, 4 runs (spin-polarised): from 4 s (6 atoms, 9×9×9 k-mesh, 6 steps) to 12 s (12 atoms, 360 k-points, 8 steps) on 16 vCPUs (AMD EPYC), summing to 34 s.", "r²SCAN+D4 single point with band energies (6 atoms, 12×12×12 k-mesh, bands at 349 k-points, spin-polarised): 12 s on 16 vCPUs (AMD EPYC).", "Together these used 24 vCPU-minutes."]}}